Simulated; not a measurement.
{"formula": "Ba2AcPaN4", "space_group": "P2/m", "property": "orbital make-up of the electronic states", "method": {"name": "r²SCAN, with Löwdin's projections of the states", "program": "our DFT code", "known_error": "In our tests on 61 crystals, our DFT code and VASP agreed within 0.05 eV on a centre and 1 point on a share nine times in ten, but another choice of orbitals often changes a share by 10 to 60% of itself, and typically moves a centre by 0.1 eV, or by 0.3 for an early metal's d and 0.7 for a metal's p."}, "notes": ["Our DFT code projects the states on free atoms' orbitals, made orthogonal by Löwdin's method, and our own script averages over energy, so counts and shares are approximate.", "A shell's centre is the mean energy of the middle 80% of its filled states, over all its element's atoms, and its marks are the means around their 10% and 90% points. Its count includes its share of the bonds, so a formally empty shell has one too.", "What a shell has below the lowest energy that is counted, as in the 2s bands of N, O and F, is left out, so its count can be short.", "Energies are from the Fermi level, and states are counted down to −12 eV, or −17 for Ba 5p. A shell may have gaps between its marks, so its centre is a mean and needn't be a level. Weight in a distant band can pull a mark far out, and the centre too.", "In reality the 5f states of Pa are much changed by spin–orbit coupling and by correlation, which are left out, so their figures are only a rough guide.", "Densities of states are of both spins, and are converged to about 5%, except beside narrow peaks and in dips. Those at the Fermi level are averaged over about 0.1 eV, so beside a steep edge they take in its tail.", "The rest of the states lies in shells that aren't named, such as most elements' outer s, or in no orbital, as between the atoms. Most metals' empty p shells aren't projected on, so their neighbours' counts and shares take in part of that weight.", "The empty d shell of Ba is projected on for the shares, and not for the counts.", "The d shells of Ba, Ac and Pa are wide enough to take in part of the neighbours' states, so their weight in the filled states and at the Fermi level can be too high.", "The f shell of Ac is empty in the free atom, so its count is mixed in from other states, and its weight in the filled states and at the Fermi level depends much on the projection.", "These states are calculated without spin–orbit coupling, which would split Ba 5p.", "The remaining notes are on the crystal's structure and ground state.", "Few compounds of Pa have been made, so a missing competing phase is likelier than usual.", "DFT can miss strong correlation in the 5f bands of protactinium, so the real states at the Fermi level may be quite different."], "caution": "The crystal's structure or ground state is in some doubt; see the notes after the results.", "structure": {"cell": {"a": 6.609, "b": 3.792, "c": 6.828, "beta": 110.24}, "sites": [["Ba", "1a", 0, 0, 0], ["Ba", "1e", 0.5, 0.5, 0], ["Ac", "1f", 0, 0.5, 0.5], ["Pa", "1g", 0.5, 0, 0.5], ["N", "2m", 0.2832, 0, 0.6882], ["N", "2n", 0.2837, 0.5, 0.2994]], "relaxed_in": "r²SCAN", "starting_structure": "a calculated one from the Alexandria database"}, "values": {"filled_shells": {"Ba 5p": {"electrons_per_atom": 5.9, "centre_eV": -13.1, "lower_mark_eV": -14.3, "upper_mark_eV": -11.4}, "Ac 6d": {"electrons_per_atom": 1.5, "centre_eV": -2.01, "lower_mark_eV": -6.6, "upper_mark_eV": -0.9}, "Ac 5f": {"electrons_per_atom": 0.5, "centre_eV": -2.22, "lower_mark_eV": -9.5, "upper_mark_eV": -0.6}, "Pa 6d": {"electrons_per_atom": 2.1, "centre_eV": -2.28, "lower_mark_eV": -6.3, "upper_mark_eV": -1.2}, "Pa 5f": {"electrons_per_atom": 1.5, "centre_eV": -1.33, "lower_mark_eV": -4.0, "upper_mark_eV": -0.7}, "N 2p": {"electrons_per_atom": 4.1, "centre_eV": -1.63, "lower_mark_eV": -2.7, "upper_mark_eV": -0.6}}, "states_at_the_fermi_level_per_eV_per_atom": 0.056, "mean_states_per_eV_per_atom_in_ranges_from_the_fermi_level": {"−1.5 to 0 eV": 0.95, "−0.3 to 0 eV": 0.18, "0 to 0.3 eV": 0.039, "0 to 1.5 eV": 0.22}, "shares_at_the_fermi_level_percent": {"N 2p": 61, "Ba 5d": 18, "Ac 6d": 5, "Pa 5f": 2, "Pa 6d": 2, "Ac 5f": 1, "the rest": 9}, "states_at_the_fermi_level_per_eV_per_atom_of_its_element": {"Ba 5d": 0.041, "Ac 6d": 0.024, "Ac 5f": 0.006, "Pa 6d": 0.008, "Pa 5f": 0.011, "N 2p": 0.068}}, "ground_state": {"method": "r²SCAN", "program": "our DFT code", "energy_above_hull_meV_per_atom": 28, "magnetic_order": "none"}, "notes_on_the_results": {"notes": ["Within 1.5 eV of the Fermi level the density of states, per eV and atom and averaged over about 0.1 eV, is highest (1.62) at −1.15 eV. It stays above half of that from −1.78 to −0.68 eV, which reaches beyond those 1.5 eV. Within 1.5 eV of the Fermi level it is lowest (0.033) at +0.10 eV.", "The remaining notes are on the crystal's structure and ground state.", "The ground state's bands, in r²SCAN, touch or overlap only slightly, and that functional can close a real gap."]}, "run_times": {"this_property": ["Our DFT code, r²SCAN single point with density of states, 2 runs (8 atoms, 324 k-points, 1,870-point k-mesh for the density of states): 43 to 63 s each on 16 vCPUs (Intel Xeon).", "Of these, the runs added for the analysis of the shells (methods run: r²SCAN) used 17 vCPU-minutes.", "Of these, the runs added for the analysis of the Fermi level (methods run: r²SCAN) used 11 vCPU-minutes.", "A calculation may also rest on runs that weren't added for it."]}}